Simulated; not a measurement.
{"material": "amorphous Nb₂O₅ on InGaAs₂", "family": "amorphous insulators on silicon, germanium and other cubic channels", "design": {"channel": "InGaAs2", "host": "Nb", "guest": null, "share": 0.4, "nitrogen": 0}, "what": "one periodic stack of amorphous Nb₂O₅ and InGaAs₂(001), with two interfaces", "formula": "Ga24In24Nb40As40O112", "method": "A stack is periodic, with two abrupt interfaces on InGaAs₂(001), and has no native oxide, interlayer, hydrogen or fixed charge. Both of the channel's faces end in Ga and In. The insulator has just enough extra anions to take the electrons of the faces' cut bonds. The channel is an unstrained, ordered cell of eight atoms, and not a random alloy. The insulator was melted and quenched between the faces by the learned potential PET-MAD, with every mass set to 25 u, under restraints that keep the channel whole, its back bonds free of anions, the anions apart and the film unpolarised. Then r²SCAN relaxed it for up to about eight steps at one k-point, with the channel's inner planes held, and lined up the two sides by the potentials at their atoms. The insulator's edges are medians over 6 cells of the glass alone, which PET-MAD quenched and r²SCAN relaxed. They are from PBE0 with 1/ε∞ of exact exchange, in one snapshot of PET-MAD's zero-point and 300 K vibrations. The channel's edges are HSE06's at r²SCAN's lattice, with the valence edge raised as spin–orbit coupling raises r²SCAN's. The code is our DFT code, but for the channel's lattice and spin–orbit shift and the glass's ε∞, which are VASP's.", "check_against_measurements": {"summary": "This method failed its check, against internal photoemission from one group on 12 channels and photoemission from seven groups on silicon. Between channels, a change in the insulator's conduction edge over the channel's valence edge was 0.68 eV off (root mean square), where 0.5 was allowed and predicting no change gives 0.70. A change of insulator was 0.69 eV off for electrons, against 0.64, and 0.87 for holes, against 0.92. Without silica, both were about twice as far off as predicting no change. Against internal photoemission, the conduction edges of insulators other than silica lay 0.5 eV too low on silicon, on average, and 0.5 eV too high on germanium. Barriers for holes were 0.7 eV too high on average, and Al₂O₃'s and HfO₂'s on silicon 0.9 to 2.3 eV too high. Nine of the alloy channels weren't compared, SiGe among them. The channel's gap, which the barrier for electrons subtracts, is unchecked, as are the density, the permittivity and the bonds.", "properties": {}}, "caveats": ["The potential feels no long-range field, and it sets where the ions near the interface end up, and so the interface's dipole. Melting eight pairs again in r²SCAN moved their mean barriers by up to 0.7 eV, and the standard errors leave that out.", "A stack has a gap if r²SCAN gives it over 0.3 eV at its one k-point. The others are averaged in, and the mean is unsound if they are the majority.", "By our own rule, a cell is partly crystallised if its cations' strongest Bragg peak is over half a perfect crystal's. Glassy ones have 0.15 to 0.4 of it, and some lie between.", "The hybrid's gaps of these glasses can miss those of real films by about 2 eV either way. Silica's is 9.9 eV against a measured 8.9 (Afanas'ev and Stesmans, 2000)."], "this_stack": {"electron_barrier_ev": 1.243, "hole_barrier_ev": 3.505, "r2scan_gap_at_one_k_point_ev": 1.149}, "mean_of_all_stacks": {"electron_barrier_ev": 1.499, "hole_barrier_ev": 3.249, "percent_with_a_gap": 90.0}, "partly_crystallised": false, "strongest_bragg_peak_of_the_cations": 0.233, "mean_atom_of_the_channel_faces": {"bonds_to_insulator_anions": 2.312, "bonds_to_insulator_cations": 0.0, "bonds_along_the_face": 0.0, "share_with_under_four_bonds": 0.0}, "largest_force_left_ev_angstrom": 0.089, "quench_ps": 13.8, "structure_from_learned_potential": {"lattice_angstrom": [[11.782, 0.0, 0.0], [0.0, 11.782, 0.0], [0.0, 0.0, 38.796]], "sites_fractional": [["Ga", 0.0252, 0.0106, 0.371], ["In", 0.2101, 0.2279, 0.3804], ["Ga", 0.965, 0.4578, 0.3812], ["In", 0.2261, 0.7373, 0.3813], ["Ga", 0.5274, 0.0451, 0.3794], ["In", 0.7516, 0.2663, 0.3745], ["Ga", 0.5089, 0.5023, 0.3917], ["In", 0.7604, 0.7831, 0.3822], ["As", 0.1047, 0.3713, 0.3406], ["As", 0.3836, 0.1418, 0.3435], ["As", 0.1221, 0.868, 0.337], ["As", 0.3865, 0.621, 0.3484], ["As", 0.6107, 0.3905, 0.3405], ["As", 0.8883, 0.1327, 0.3402], ["As", 0.6208, 0.8975, 0.3424], ["As", 0.8858, 0.6302, 0.3475], ["Ga", 0.0003, 0.2506, 0.3014], ["In", 0.2597, 0.0055, 0.3043], ["Ga", 0.9988, 0.7464, 0.3036], ["In", 0.2535, 0.5026, 0.3059], ["Ga", 0.5027, 0.2569, 0.3041], ["In", 0.7556, 0.0081, 0.3023], ["Ga", 0.4988, 0.7526, 0.3071], ["In", 0.7545, 0.5081, 0.3048], ["As", 0.1151, 0.125, 0.2657], ["As", 0.385, 0.375, 0.2657], ["As", 0.1151, 0.625, 0.2657], ["As", 0.385, 0.875, 0.2657], ["As", 0.6151, 0.125, 0.2657], ["As", 0.885, 0.375, 0.2657], ["As", 0.6151, 0.625, 0.2657], ["As", 0.885, 0.875, 0.2657], ["Ga", 0.0, 0.0, 0.2278], ["In", 0.25, 0.25, 0.2278], ["Ga", 0.0, 0.5, 0.2278], ["In", 0.25, 0.75, 0.2278], ["Ga", 0.5, 0.0, 0.2278], ["In", 0.75, 0.25, 0.2278], ["Ga", 0.5, 0.5, 0.2278], ["In", 0.75, 0.75, 0.2278], ["As", 0.1151, 0.375, 0.1898], ["As", 0.385, 0.125, 0.1898], ["As", 0.1151, 0.875, 0.1898], ["As", 0.385, 0.625, 0.1898], ["As", 0.6151, 0.375, 0.1898], ["As", 0.885, 0.125, 0.1898], ["As", 0.6151, 0.875, 0.1898], ["As", 0.885, 0.625, 0.1898], ["Ga", 0.0, 0.25, 0.1518], ["In", 0.25, 0.0, 0.1518], ["Ga", 0.0, 0.75, 0.1518], ["In", 0.25, 0.5, 0.1518], ["Ga", 0.5, 0.25, 0.1518], ["In", 0.75, 0.0, 0.1518], ["Ga", 0.5, 0.75, 0.1518], ["In", 0.75, 0.5, 0.1518], ["As", 0.1151, 0.125, 0.1139], ["As", 0.385, 0.375, 0.1139], ["As", 0.1151, 0.625, 0.1139], ["As", 0.385, 0.875, 0.1139], ["As", 0.6151, 0.125, 0.1139], ["As", 0.885, 0.375, 0.1139], ["As", 0.6151, 0.625, 0.1139], ["As", 0.885, 0.875, 0.1139], ["Ga", 0.0036, 0.9967, 0.0761], ["In", 0.2496, 0.2477, 0.0765], ["Ga", 0.9982, 0.5048, 0.0748], ["In", 0.2508, 0.7441, 0.0752], ["Ga", 0.5032, 0.9997, 0.0776], ["In", 0.7536, 0.2504, 0.0744], ["Ga", 0.5043, 0.4982, 0.0776], ["In", 0.7525, 0.7489, 0.0751], ["As", 0.1276, 0.3867, 0.0402], ["As", 0.3908, 0.123, 0.0418], ["As", 0.1148, 0.8705, 0.0359], ["As", 0.405, 0.6347, 0.0403], ["As", 0.6121, 0.3785, 0.0371], ["As", 0.8948, 0.1212, 0.038], ["As", 0.6281, 0.8912, 0.0394], ["As", 0.8719, 0.6215, 0.0333], ["Ga", 0.0162, 0.2551, 0.0058], ["In", 0.2831, 0.9738, 0.0049], ["Ga", 0.965, 0.7768, 0.0003], ["In", 0.3064, 0.4806, 0.004], ["Ga", 0.5029, 0.2445, 0.9987], ["In", 0.7426, 0.0242, 0.9961], ["Ga", 0.5158, 0.7718, 0.0007], ["In", 0.6864, 0.5411, 0.9955], ["O", 0.3773, 0.3712, 0.9168], ["O", 0.7527, 0.8381, 0.4365], ["O", 0.3421, 0.5006, 0.8625], ["O", 0.1103, 0.818, 0.8342], ["O", 0.8567, 0.8135, 0.7552], ["O", 0.3603, 0.7684, 0.7627], ["O", 0.987, 0.6855, 0.5653], ["O", 0.7819, 0.8762, 0.9056], ["O", 0.0129, 0.7176, 0.9579], ["O", 0.0655, 0.6509, 0.4972], ["Nb", 0.8437, 0.5494, 0.6601], ["Nb", 0.4738, 0.0201, 0.9452], ["O", 0.8953, 0.5694, 0.4434], ["O", 0.1257, 0.2382, 0.9711], ["O", 0.9072, 0.0425, 0.4709], ["O", 0.0914, 0.8183, 0.6209], ["O", 0.9592, 0.9233, 0.5319], ["O", 0.1227, 0.0907, 0.3959], ["Nb", 0.073, 0.5672, 0.448], ["Nb", 0.7642, 0.4806, 0.4457], ["Nb", 0.503, 0.7345, 0.7427], ["O", 0.2902, 0.0516, 0.9568], ["O", 0.7398, 0.8431, 0.8313], ["O", 0.0314, 0.8352, 0.6965], ["O", 0.6192, 0.7938, 0.7661], ["O", 0.2177, 0.181, 0.9075], ["O", 0.3283, 0.7797, 0.8347], ["O", 0.6234, 0.1618, 0.3993], ["Nb", 0.0932, 0.0149, 0.8191], ["O", 0.0938, 0.4076, 0.8213], ["O", 0.0344, 0.602, 0.8628], ["Nb", 0.8754, 0.4659, 0.7482], ["Nb", 0.9612, 0.7962, 0.6525], ["O", 0.534, 0.8482, 0.8647], ["O", 0.1685, 0.6286, 0.8016], ["Nb", 0.6384, 0.5146, 0.778], ["O", 0.4719, 0.0322, 0.4242], ["O", 0.8701, 0.4529, 0.6993], ["O", 0.6747, 0.6199, 0.4718], ["O", 0.1561, 0.0348, 0.5231], ["O", 0.4007, 0.6814, 0.9013], ["O", 0.034, 0.4249, 0.5568], ["O", 0.2764, 0.8124, 0.4762], ["O", 0.5204, 0.7555, 0.6946], ["O", 0.2887, 0.0465, 0.4658], ["O", 0.8823, 0.8878, 0.9768], ["Nb", 0.9774, 0.7697, 0.5219], ["Nb", 0.0949, 0.7539, 0.8776], ["O", 0.4878, 0.8366, 0.551], ["O", 0.3839, 0.5546, 0.9575], ["Nb", 0.8897, 0.9108, 0.4452], ["O", 0.6108, 0.6819, 0.9778], ["O", 0.902, 0.6592, 0.6266], ["O", 0.4391, 0.5457, 0.6627], ["O", 0.2175, 0.8394, 0.8978], ["O", 0.5938, 0.7329, 0.3971], ["O", 0.9101, 0.0686, 0.8884], ["O", 0.7717, 0.601, 0.7564], ["O", 0.182, 0.6273, 0.9117], ["O", 0.2525, 0.2711, 0.4311], ["Nb", 0.5394, 0.2507, 0.4357], ["Nb", 0.3272, 0.5292, 0.9151], ["O", 0.3125, 0.721, 0.5915], ["O", 0.0829, 0.1742, 0.8055], ["O", 0.677, 0.6205, 0.813], ["Nb", 0.8154, 0.1796, 0.8747], ["O", 0.2363, 0.3122, 0.5115], ["O", 0.8873, 0.303, 0.9005], ["O", 0.2125, 0.9461, 0.7915], ["O", 0.9561, 0.9724, 0.8117], ["O", 0.8667, 0.2418, 0.8322], ["O", 0.9338, 0.9202, 0.3991], ["O", 0.3537, 0.3057, 0.9856], ["O", 0.8194, 0.5377, 0.5617], ["O", 0.7001, 0.0651, 0.8583], ["O", 0.592, 0.6132, 0.5429], ["Nb", 0.4701, 0.416, 0.8515], ["Nb", 0.5649, 0.6914, 0.4411], ["Nb", 0.3741, 0.9223, 0.4463], ["O", 0.0935, 0.194, 0.4798], ["O", 0.5701, 0.3224, 0.9601], ["Nb", 0.9775, 0.7442, 0.7335], ["O", 0.0313, 0.426, 0.4838], ["O", 0.6809, 0.2333, 0.9006], ["O", 0.7255, 0.3955, 0.7606], ["Nb", 0.2063, 0.0193, 0.9112], ["O", 0.3722, 0.9664, 0.9021], ["O", 0.4426, 0.1712, 0.9277], ["O", 0.8252, 0.7175, 0.5177], ["Nb", 0.1564, 0.7218, 0.5882], ["O", 0.3148, 0.8645, 0.4078], ["O", 0.1581, 0.7738, 0.5401], ["O", 0.9592, 0.3218, 0.757], ["O", 0.8615, 0.8978, 0.6459], ["O", 0.1083, 0.6836, 0.4179], ["O", 0.6638, 0.3287, 0.4499], ["O", 0.495, 0.821, 0.4612], ["O", 0.5644, 0.0978, 0.981], ["O", 0.4638, 0.2688, 0.8613], ["O", 0.8996, 0.6745, 0.6896], ["O", 0.452, 0.5903, 0.4308], ["O", 0.1981, 0.4318, 0.9399], ["O", 0.5271, 0.5782, 0.7474], ["Nb", 0.0772, 0.3282, 0.5156], ["Nb", 0.9872, 0.3036, 0.8043], ["O", 0.5889, 0.9699, 0.9187], ["O", 0.5307, 0.693, 0.6113], ["Nb", 0.0949, 0.5875, 0.952], ["Nb", 0.0321, 0.5642, 0.8168], ["Nb", 0.6779, 0.9184, 0.8726], ["O", 0.9783, 0.8178, 0.471], ["O", 0.9032, 0.4643, 0.8018], ["Nb", 0.2544, 0.2758, 0.9457], ["O", 0.4309, 0.8879, 0.9773], ["O", 0.0753, 0.4542, 0.415], ["Nb", 0.5421, 0.6445, 0.6565], ["Nb", 0.461, 0.7024, 0.5641], ["O", 0.1444, 0.0278, 0.8657], ["O", 0.1675, 0.5947, 0.9924], ["O", 0.6867, 0.5643, 0.6591], ["O", 0.658, 0.5288, 0.4126], ["O", 0.982, 0.8295, 0.8962], ["Nb", 0.9057, 0.9545, 0.9311], ["Nb", 0.8608, 0.3782, 0.9426], ["O", 0.9822, 0.206, 0.5358], ["O", 0.4357, 0.2249, 0.4718], ["O", 0.1172, 0.577, 0.6034], ["O", 0.9934, 0.5826, 0.7485], ["O", 0.1074, 0.7817, 0.7586], ["Nb", 0.2267, 0.7852, 0.7929], ["O", 0.8437, 0.3868, 0.4057], ["O", 0.8145, 0.0685, 0.9481], ["O", 0.7715, 0.4558, 0.4961], ["Nb", 0.263, 0.204, 0.4721], ["O", 0.904, 0.4495, 0.6259], ["Nb", 0.0194, 0.0705, 0.512], ["Nb", 0.7757, 0.7425, 0.7955], ["Nb", 0.2364, 0.6876, 0.5], ["O", 0.0689, 0.9913, 0.9356], ["O", 0.9129, 0.686, 0.8101], ["Nb", 0.9637, 0.5291, 0.5857], ["O", 0.4697, 0.3569, 0.4091], ["Nb", 0.5418, 0.2956, 0.9147], ["O", 0.7406, 0.4711, 0.9482], ["O", 0.5336, 0.4349, 0.8064], ["O", 0.9771, 0.4809, 0.9472], ["O", 0.2266, 0.5677, 0.4672], ["O", 0.3556, 0.6406, 0.5283], ["O", 0.8835, 0.2977, 0.9823], ["Nb", 0.7333, 0.5858, 0.5227], ["O", 0.5667, 0.4435, 0.8885], ["Nb", 0.3828, 0.8144, 0.8783]]}, "structure_after_r2scan": {"lattice_angstrom": [[11.782, 0.0, 0.0], [0.0, 11.782, 0.0], [0.0, 0.0, 38.796]], "sites_fractional": [["Ga", 0.0184, 0.0045, 0.3718], ["In", 0.2045, 0.22, 0.381], ["Ga", 0.9655, 0.4484, 0.3789], ["In", 0.2284, 0.737, 0.3804], ["Ga", 0.5228, 0.0405, 0.3783], ["In", 0.7486, 0.2608, 0.3727], ["Ga", 0.509, 0.4928, 0.3923], ["In", 0.7622, 0.7785, 0.3795], ["As", 0.1058, 0.364, 0.3393], ["As", 0.3796, 0.1399, 0.3434], ["As", 0.1189, 0.866, 0.3373], ["As", 0.3873, 0.6174, 0.349], ["As", 0.6067, 0.3873, 0.3401], ["As", 0.887, 0.1286, 0.3398], ["As", 0.6163, 0.8928, 0.3423], ["As", 0.8879, 0.625, 0.3469], ["Ga", 0.9975, 0.2469, 0.3007], ["In", 0.2569, 0.0032, 0.3043], ["Ga", 0.9973, 0.7442, 0.3034], ["In", 0.2528, 0.5015, 0.3061], ["Ga", 0.5002, 0.2538, 0.3037], ["In", 0.7522, 0.0047, 0.3024], ["Ga", 0.4974, 0.7493, 0.3069], ["In", 0.7526, 0.5061, 0.3049], ["As", 0.1151, 0.125, 0.2657], ["As", 0.385, 0.375, 0.2657], ["As", 0.1151, 0.625, 0.2657], ["As", 0.385, 0.875, 0.2657], ["As", 0.6151, 0.125, 0.2657], ["As", 0.885, 0.375, 0.2657], ["As", 0.6151, 0.625, 0.2657], ["As", 0.885, 0.875, 0.2657], ["Ga", 0.0, 0.0, 0.2278], ["In", 0.25, 0.25, 0.2278], ["Ga", 0.0, 0.5, 0.2278], ["In", 0.25, 0.75, 0.2278], ["Ga", 0.5, 0.0, 0.2278], ["In", 0.75, 0.25, 0.2278], ["Ga", 0.5, 0.5, 0.2278], ["In", 0.75, 0.75, 0.2278], ["As", 0.1151, 0.375, 0.1898], ["As", 0.385, 0.125, 0.1898], ["As", 0.1151, 0.875, 0.1898], ["As", 0.385, 0.625, 0.1898], ["As", 0.6151, 0.375, 0.1898], ["As", 0.885, 0.125, 0.1898], ["As", 0.6151, 0.875, 0.1898], ["As", 0.885, 0.625, 0.1898], ["Ga", 0.0, 0.25, 0.1518], ["In", 0.25, 0.0, 0.1518], ["Ga", 0.0, 0.75, 0.1518], ["In", 0.25, 0.5, 0.1518], ["Ga", 0.5, 0.25, 0.1518], ["In", 0.75, 0.0, 0.1518], ["Ga", 0.5, 0.75, 0.1518], ["In", 0.75, 0.5, 0.1518], ["As", 0.1151, 0.125, 0.1139], ["As", 0.385, 0.375, 0.1139], ["As", 0.1151, 0.625, 0.1139], ["As", 0.385, 0.875, 0.1139], ["As", 0.6151, 0.125, 0.1139], ["As", 0.885, 0.375, 0.1139], ["As", 0.6151, 0.625, 0.1139], ["As", 0.885, 0.875, 0.1139], ["Ga", 0.0014, 0.9983, 0.0759], ["In", 0.2537, 0.2437, 0.0775], ["Ga", 0.9998, 0.5024, 0.0747], ["In", 0.2504, 0.7449, 0.0753], ["Ga", 0.505, 0.998, 0.0772], ["In", 0.7501, 0.2524, 0.0739], ["Ga", 0.5034, 0.4974, 0.0765], ["In", 0.7541, 0.7463, 0.0748], ["As", 0.1312, 0.3806, 0.0415], ["As", 0.39, 0.1184, 0.0407], ["As", 0.1145, 0.8716, 0.0358], ["As", 0.3972, 0.6282, 0.0388], ["As", 0.605, 0.3724, 0.0347], ["As", 0.8875, 0.1195, 0.037], ["As", 0.6263, 0.8852, 0.0388], ["As", 0.8723, 0.6158, 0.0324], ["Ga", 0.0147, 0.2534, 0.0082], ["In", 0.2811, 0.9713, 0.0033], ["Ga", 0.969, 0.7716, 0.0013], ["In", 0.3004, 0.4696, 0.0024], ["Ga", 0.4944, 0.2323, 0.9955], ["In", 0.7461, 0.0086, 0.9945], ["Ga", 0.5107, 0.7622, 0.0016], ["In", 0.6841, 0.5374, 0.9952], ["O", 0.3642, 0.3418, 0.9147], ["O", 0.7451, 0.8199, 0.4356], ["O", 0.3203, 0.4733, 0.8598], ["O", 0.1064, 0.8004, 0.8288], ["O", 0.8506, 0.7841, 0.7554], ["O", 0.3579, 0.7483, 0.7578], ["O", 0.9904, 0.664, 0.5633], ["O", 0.7865, 0.846, 0.9065], ["O", 0.0222, 0.7229, 0.958], ["O", 0.07, 0.6326, 0.4942], ["Nb", 0.8518, 0.5173, 0.6586], ["Nb", 0.477, 0.9968, 0.9441], ["O", 0.8987, 0.5554, 0.4418], ["O", 0.1116, 0.221, 0.9712], ["O", 0.9013, 0.0216, 0.4715], ["O", 0.0917, 0.7936, 0.6197], ["O", 0.9629, 0.9018, 0.5292], ["O", 0.1145, 0.085, 0.3971], ["Nb", 0.0736, 0.5552, 0.4447], ["Nb", 0.768, 0.4637, 0.444], ["Nb", 0.501, 0.7128, 0.7384], ["O", 0.2939, 0.0492, 0.9546], ["O", 0.7337, 0.8119, 0.832], ["O", 0.0053, 0.827, 0.6954], ["O", 0.6152, 0.7673, 0.7636], ["O", 0.2065, 0.1621, 0.9064], ["O", 0.3257, 0.7604, 0.8304], ["O", 0.6249, 0.152, 0.3964], ["Nb", 0.0924, 0.9903, 0.8177], ["O", 0.0968, 0.3864, 0.8132], ["O", 0.0425, 0.5789, 0.8553], ["Nb", 0.8667, 0.4387, 0.7485], ["Nb", 0.9602, 0.7721, 0.6501], ["O", 0.5299, 0.8273, 0.8639], ["O", 0.1693, 0.6108, 0.7957], ["Nb", 0.6273, 0.4874, 0.775], ["O", 0.47, 0.0382, 0.4244], ["O", 0.8719, 0.4268, 0.6994], ["O", 0.6814, 0.6076, 0.4707], ["O", 0.1507, 0.025, 0.5301], ["O", 0.3919, 0.6519, 0.8962], ["O", 0.0355, 0.4082, 0.5538], ["O", 0.283, 0.7958, 0.4731], ["O", 0.5246, 0.7311, 0.6907], ["O", 0.2942, 0.0319, 0.4697], ["O", 0.8821, 0.8802, 0.9776], ["Nb", 0.9814, 0.7509, 0.5193], ["Nb", 0.0928, 0.731, 0.8721], ["O", 0.4881, 0.815, 0.5473], ["O", 0.3723, 0.5313, 0.954], ["Nb", 0.8822, 0.8941, 0.4451], ["O", 0.6074, 0.6772, 0.9772], ["O", 0.9089, 0.6296, 0.6254], ["O", 0.4483, 0.5197, 0.659], ["O", 0.2147, 0.8158, 0.8918], ["O", 0.6009, 0.7114, 0.3935], ["O", 0.9177, 0.0419, 0.8887], ["O", 0.7637, 0.5723, 0.7544], ["O", 0.1737, 0.6104, 0.9087], ["O", 0.255, 0.2549, 0.4318], ["Nb", 0.541, 0.2343, 0.4343], ["Nb", 0.3137, 0.4994, 0.9122], ["O", 0.3127, 0.6997, 0.5886], ["O", 0.0834, 0.1493, 0.8029], ["O", 0.6654, 0.5909, 0.8108], ["Nb", 0.8208, 0.1576, 0.877], ["O", 0.2365, 0.3008, 0.5103], ["O", 0.8842, 0.2693, 0.9074], ["O", 0.205, 0.9247, 0.786], ["O", 0.951, 0.9584, 0.8137], ["O", 0.8758, 0.2204, 0.8354], ["O", 0.9221, 0.9122, 0.3985], ["O", 0.3419, 0.2913, 0.9823], ["O", 0.8218, 0.5168, 0.5598], ["O", 0.7065, 0.0335, 0.8619], ["O", 0.5928, 0.5918, 0.5408], ["Nb", 0.4508, 0.3942, 0.847], ["Nb", 0.5765, 0.6856, 0.4389], ["Nb", 0.3776, 0.9167, 0.4456], ["O", 0.0987, 0.1708, 0.4803], ["O", 0.5581, 0.2969, 0.9549], ["Nb", 0.9711, 0.7234, 0.7315], ["O", 0.0314, 0.4064, 0.4805], ["O", 0.6761, 0.2244, 0.8928], ["O", 0.717, 0.3673, 0.7597], ["Nb", 0.2099, 0.9996, 0.9094], ["O", 0.3683, 0.9339, 0.9034], ["O", 0.4601, 0.133, 0.9173], ["O", 0.8284, 0.6973, 0.5173], ["Nb", 0.157, 0.6999, 0.5857], ["O", 0.3162, 0.8685, 0.4061], ["O", 0.1595, 0.7541, 0.5372], ["O", 0.9482, 0.2898, 0.7559], ["O", 0.8511, 0.8599, 0.6396], ["O", 0.1097, 0.6729, 0.4155], ["O", 0.6691, 0.3095, 0.4471], ["O", 0.5033, 0.8183, 0.4568], ["O", 0.5592, 0.0816, 0.9786], ["O", 0.4471, 0.2471, 0.8565], ["O", 0.918, 0.6415, 0.6876], ["O", 0.46, 0.5863, 0.4315], ["O", 0.1811, 0.4131, 0.9357], ["O", 0.5229, 0.5563, 0.7429], ["Nb", 0.0755, 0.3108, 0.5128], ["Nb", 0.9873, 0.2759, 0.8021], ["O", 0.5904, 0.9289, 0.9206], ["O", 0.533, 0.6719, 0.6083], ["Nb", 0.0831, 0.5835, 0.9486], ["Nb", 0.0321, 0.5398, 0.8094], ["Nb", 0.6778, 0.8887, 0.8745], ["O", 0.9756, 0.7978, 0.4686], ["O", 0.8975, 0.4349, 0.8007], ["Nb", 0.2366, 0.2589, 0.9448], ["O", 0.4211, 0.875, 0.9779], ["O", 0.0768, 0.4405, 0.4126], ["Nb", 0.5494, 0.6206, 0.6529], ["Nb", 0.4619, 0.6813, 0.5611], ["O", 0.1523, 0.0082, 0.8632], ["O", 0.1522, 0.5656, 0.9891], ["O", 0.6962, 0.5436, 0.6568], ["O", 0.6593, 0.5113, 0.4126], ["O", 0.9815, 0.8019, 0.8926], ["Nb", 0.9084, 0.9305, 0.9298], ["Nb", 0.8568, 0.3772, 0.9429], ["O", 0.975, 0.1934, 0.5337], ["O", 0.4406, 0.2143, 0.4726], ["O", 0.1213, 0.5549, 0.6008], ["O", 0.986, 0.5577, 0.7517], ["O", 0.1042, 0.7587, 0.7535], ["Nb", 0.2273, 0.7661, 0.7887], ["O", 0.8464, 0.3759, 0.4038], ["O", 0.8127, 0.0473, 0.9446], ["O", 0.7721, 0.437, 0.4943], ["Nb", 0.2748, 0.193, 0.4731], ["O", 0.9081, 0.4213, 0.6237], ["Nb", 0.0213, 0.0581, 0.5123], ["Nb", 0.7663, 0.7139, 0.7955], ["Nb", 0.2409, 0.67, 0.4966], ["O", 0.0763, 0.9609, 0.9335], ["O", 0.9008, 0.6555, 0.8098], ["Nb", 0.9644, 0.5087, 0.5833], ["O", 0.4715, 0.3455, 0.4099], ["Nb", 0.5337, 0.272, 0.9092], ["O", 0.7252, 0.4515, 0.9481], ["O", 0.5157, 0.4141, 0.8016], ["O", 0.9542, 0.4985, 0.935], ["O", 0.2295, 0.5526, 0.4636], ["O", 0.3571, 0.6196, 0.5255], ["O", 0.8945, 0.3279, 0.9857], ["Nb", 0.7339, 0.5676, 0.5204], ["O", 0.5467, 0.4257, 0.8832], ["Nb", 0.3794, 0.7878, 0.8754]]}, "definitions": "The barrier for holes is the channel's valence edge less the insulator's, and that for electrons is the insulator's conduction edge less the channel's. By our own rule, the glass's valence edge passes over one filled level for every 20 anions, which in oxides usually puts it 0.2 to 0.7 eV under the highest, and with nitrogen can put it further. Its conduction edge passes over up to as many empty levels that are spread over fewer than ten atoms.", "run_times": ["r²SCAN and HSE06 on the channel's crystal in our DFT code (8 atoms): 279 s on 16 vCPUs (AMD EPYC).", "melt, quench and vibrations of the glass with PET-MAD, 6 runs (98 atoms): 1,696 to 1,790 s each on 4 vCPUs (Intel Xeon).", "r²SCAN relaxation of the glass in our DFT code, 6 runs (98 atoms): 217 to 749 s each on 16 vCPUs (AMD EPYC, Intel Xeon).", "levels of the glass in our DFT code, once with HSE06 and twice with dielectric-dependent PBE0, 6 runs (98 atoms): 242 to 459 s each on 16 vCPUs (AMD EPYC).", "melt and quench of the insulator on the channel with PET-MAD, 10 runs (240 atoms): 954 to 1,550 s each on 16 vCPUs (AMD EPYC, Intel Xeon).", "r²SCAN relaxation of the stack in our DFT code, 10 runs (240 atoms): 409 to 999 s each on 16 vCPUs (AMD EPYC, Intel Xeon)."]}